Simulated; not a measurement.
{"property": "migration barrier of a dopant or an impurity", "host": "BAs", "host_structure": "zinc-blende", "guest": "Al", "defect": "interstitial Al", "charge": 1, "unpaired_electrons": 0, "choice_of_charge": "A rough first look in r²SCAN tried the charges +3 and +1. This one was taken as the lowest of those over part of the gap. It needn't be the stable one at a given Fermi level.", "definition": "The highest point of the lowest path that was found on which the guest can travel without end in at least one direction, counted from the defect's lowest form (a form is a relaxed local minimum), at a fixed charge and spin. As for diffusion in equilibrium, the path needn't pass through that form, though a guest that starts there has to get out of it first. The guest may take a host atom's site while that atom stays beside it (within 3.3 Å for the lowest form, unless the path has a lower one, and about 4.7 Å on the way, or 0.3 Å more in the larger cell). It leaves out the energy to form the defect, and any trapping at others.", "method": "Plane-wave PAW DFT in our DFT code, on the host's r²SCAN lattice, with the supercell fixed and all atoms free. Forms were relaxed from many starts and joined by climbing-image elastic bands, in r²SCAN at 420 eV, in 64 sites with 2×2×2 k-points. The search then went on from its low forms and hops in 216 sites with one mean-value k-point. In all it took 89 relaxations and 68 bands in r²SCAN. r²SCAN's barrier is from single points on the deciding structures, at 520 eV with 2×2×2 k-points. HSE06's adds to each of those the change from r²SCAN to HSE06 in the 64-site cell, where both relaxed the forms and the bands. HSE06 had no search of its own. The barrier has no spin polarisation. Single points at 420 eV, with the searches' k-points, then tested the lowest form and the highest saddle against r²SCAN's triplet and, if that lay under 2.5 eV above, against a start with opposite spins. Warnings about magnetism can come from those. A charged cell has a uniform background, and no correction, which would nearly cancel in a barrier. There is no zero-point, thermal, spin–orbit or added dispersion term.", "known_errors": "Against measured barriers of interstitials, r²SCAN missed 13 in covalent semiconductors, mostly silicon, by 0.11 eV on average (at worst 0.75 too low); 5 of H, Li and He in TiO₂, SnO₂ and In₂O₃ by 0.42 eV on average (at worst 1.15 too low); and 10 loosely measured ones, most in nitrides, by 0.43 eV on average (at worst 1.15 too low). HSE06 did about as well. None was of a halogen or in HfO₂, ZrO₂ or Al₂O₃, and a measured barrier can include trapping or be along a harder direction. The search can miss a lower form or path. A second one, with other random starts and twice the effort, moved 3 of 97 barriers by over 0.1 eV. VASP, on the same structures, came within 0.02 eV of 18 r²SCAN barriers of closed-shell defects in hosts with a gap, on average, and 0.11 at worst.", "doubts": ["Some of these results are doubtful; see the notes after them."], "migration_barrier_eV": {"r2SCAN": 0.91, "HSE06": 0.79}, "r2SCAN_barrier_is_for_travel": "in all three dimensions", "directions": {"about": "These are r²SCAN's as relaxed, and those by extent count from form A. Directions and planes are in the conventional cell, and stand for their equivalents, which together may span more dimensions than one path does. All but the lowest had a lighter search, and so are upper bounds.", "r2SCAN_barriers_by_extent_of_travel_eV": {"in all three dimensions": 0.9}, "if_it_never_rests_on_a_host_site": {"r2SCAN_barrier_eV": 0.83, "from_a_form_whose_r2SCAN_energy_is_eV": 0.08, "which_is": "Al between the sites. Nearest to the guest are 4 B at 2.10 to 2.12 Å and 6 As at 2.53 to 2.55 Å."}}, "path": {"about": "Structures and energies here are r²SCAN's as relaxed, before the final single points, and energies count from form A. A letter stands for all of a form's copies by symmetry, and a hop may be taken either way. Up to five of the lowest forms are listed, with those on the path. Other atoms than those named may lie well off their sites.", "forms": {"A": {"r2SCAN_energy_eV": 0.0, "is": "Al on a site of B, with a displaced B atom 2.8 Å from it. Nearest to the guest are 4 As at 2.30 to 2.34 Å and 1 B at 2.80 Å."}, "B": {"r2SCAN_energy_eV": 0.08, "is": "Al between the sites. Nearest to the guest are 4 B at 2.10 to 2.12 Å and 6 As at 2.53 to 2.55 Å."}, "C": {"r2SCAN_energy_eV": 0.38, "is": "Al on a site of B, with a displaced B atom 2.3 Å from it. Nearest to the guest are 1 B at 2.27 Å and 4 As at 2.30 to 2.35 Å."}, "D": {"r2SCAN_energy_eV": 0.45, "is": "Al on a site of B, with a displaced B atom 3.2 Å from it. Nearest to the guest are 4 As at 2.28 to 2.30 Å."}, "E": {"r2SCAN_energy_eV": 0.45, "is": "Al between the sites. Nearest to the guest are 2 B at 2.02 to 2.15 Å, 2 B at 2.35 Å and 1 As at 2.36 Å."}, "F": {"r2SCAN_energy_eV": 0.82, "is": "Al between the sites. Nearest to the guest are 1 B at 1.97 Å, 1 As at 2.24 Å and 2 B at 2.33 to 2.34 Å."}}, "hops": [{"hop": 1, "between": ["B", "F"], "largest_moves": "Al by 1.8 Å and As by 1.0 Å", "r2SCAN_energies_along_it_eV": [0.08, 0.4, 0.38, 0.71, 0.9, 0.85], "is_the_highest": true}], "a_sequence_of_hops_that_repeats": [1, 1], "at_the_highest_saddle": "Nearest to the guest are 1 B at 1.95 Å, 1 B at 2.19 Å and 1 As at 2.24 Å.", "r2SCAN_top_of_the_lowest_path_found_that_passes_through_A_as_relaxed_eV": 1.59}, "r2SCAN_as_relaxed_by_sites_in_the_supercell_eV": {"64": 1.13, "216": 0.9, "64, for the larger cell's form and saddle": 0.79}, "structures": {"about": "The cells are the host's r²SCAN ones. The atoms are those within 4.5 Å of the guest, in Å from it, as r²SCAN relaxed them. The saddle needn't lie beside the lowest form.", "space_group": "F-43m (216)", "conventional_cell_ang": [[4.784, 0.0, 0.0], [0.0, 4.784, 0.0], [0.0, 0.0, 4.784]], "supercell_ang": [[0.0, -14.351, 0.0], [-14.351, 0.0, 0.0], [0.0, 0.0, -14.351]], "lowest_form": ["Al 0.00 0.00 0.00", "As -1.30 -1.26 1.42", "As -1.30 1.41 -1.26", "As 1.37 -1.31 -1.31", "As 1.85 1.02 1.01", "B 0.58 1.94 1.94", "B -2.40 -2.37 0.06", "B -2.40 0.06 -2.37", "B 0.05 -2.41 -2.41", "B 0.03 2.49 -2.39", "B 0.03 -2.39 2.49", "B 2.48 0.04 -2.41", "B 2.48 -2.41 0.04", "B -2.45 2.50 0.05", "B -2.45 0.05 2.51", "B 2.63 -0.10 2.52", "B 2.63 2.51 -0.10", "B -0.39 2.73 2.74", "As -1.16 -1.15 -3.54", "As -1.16 -3.54 -1.14", "As -3.56 -1.14 -1.14", "As 1.23 1.24 -3.55", "As 1.23 -3.55 1.24", "As -3.59 1.25 1.25", "As 1.23 3.63 -1.15", "As 1.23 -1.15 3.64", "As 3.73 -1.26 1.24", "As 3.74 1.24 -1.26", "As -1.31 3.75 1.24", "As -1.31 1.24 3.76"], "highest_saddle": ["Al 0.00 0.00 0.00", "B 1.74 0.26 -0.84", "B -0.97 -0.03 1.96", "As -0.15 -1.87 1.23", "As 0.43 1.36 -2.01", "As -2.13 1.21 0.60", "B -0.82 2.40 -0.64", "B -0.96 -2.48 -0.58", "As -2.06 -1.17 -1.79", "As 2.78 1.27 0.56", "B -0.84 0.04 -3.02", "As 0.34 1.19 3.01", "B -3.30 -0.01 -0.60", "B 1.54 2.39 1.78", "As 2.75 -1.17 -1.82", "B 1.61 -2.52 1.94", "As 0.34 3.60 0.60", "As -2.16 -1.23 3.10", "As 0.33 -3.58 -1.77", "B 1.52 -2.37 -2.97", "As 2.73 -1.19 3.01", "B 3.91 0.01 1.78", "As -2.16 -3.68 0.61", "B 1.60 2.54 -3.13", "As 0.34 -1.19 -4.19", "B 1.52 -0.02 4.20", "B -3.30 -2.42 1.82", "B -3.28 2.43 1.84"]}, "notes_on_the_results": {"doubts": ["In r²SCAN a form with the displaced host atom further from the guest, or the host further rearranged, lies up to 0.7 eV below the lowest compact form. It isn't the zero here, so the barrier may be too low by that much, or the defect may break up before it travels."]}, "warnings_in_any_run_including_those_set_aside": {"cutoff_below_recommended": "The cutoff of 420 eV is below the recommended 500 eV.", "neb_end_point": "The last end point has a residual force of 0.0616 eV/Å, so the barrier from this end point is underestimated.", "lost_moment": "An atom or the cell lost its initial magnetic moment."}, "run_times": ["a first look at one charge, with several r²SCAN relaxations side by side, in our DFT code (65 atoms): 299 s on 16 vCPUs (AMD EPYC).", "a stretch of the search, which is many r²SCAN relaxations and elastic bands, in our DFT code, 4 runs (65 to 217 atoms): 3,770 to 6,177 s each on 16 vCPUs (AMD EPYC).", "r²SCAN single point, in our DFT code, 2 runs (65 atoms): 37 to 49 s each on 16 vCPUs (AMD EPYC).", "r²SCAN single point, at the higher cutoff and on the finer mesh, in our DFT code, 3 runs (217 atoms): 139 to 289 s each on 16 vCPUs (AMD EPYC).", "relaxations in r²SCAN and then in HSE06, in our DFT code, 2 runs (65 atoms): 145 to 151 s each on 16 vCPUs (AMD EPYC).", "elastic bands in r²SCAN and then in HSE06, with their ends' relaxations, in our DFT code (65 atoms): 555 s on 16 vCPUs (AMD EPYC).", "HSE06 single point, in our DFT code (65 atoms): 102 s on 16 vCPUs (AMD EPYC).", "r²SCAN single points that test a closed shell against spin-polarised states, in our DFT code (217 atoms): 538 s on 16 vCPUs (AMD EPYC).", "r²SCAN and HSE06 single points that test a closed shell against spin-polarised states, in our DFT code, 2 runs (65 atoms): 553 to 630 s each on 16 vCPUs (AMD EPYC)."]}